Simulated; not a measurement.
{"formula": "Y3HfRu4", "space_group": "P4/mmm", "property": "orbital make-up of the electronic states", "method": {"name": "r²SCAN, with Löwdin's projections of the states", "program": "our DFT code", "known_error": "In our tests on 61 crystals, our DFT code and VASP agreed within 0.05 eV on a centre and 1 point on a share nine times in ten, but another choice of orbitals often changes a share by 10 to 60% of itself, and typically moves a centre by 0.1 eV, or by 0.3 for an early metal's d and 0.7 for a metal's p."}, "notes": ["Our DFT code projects the states on free atoms' orbitals, made orthogonal by Löwdin's method, and our own script averages over energy, so counts and shares are approximate.", "A shell's centre is the mean energy of the middle 80% of its filled states, over all its element's atoms, and its marks are the means around their 10% and 90% points. Its count includes its share of the bonds, so a formally empty shell has one too.", "Energies are from the Fermi level, and states are counted down to −12 eV, or −17 for Y 4d and Hf 5d. A shell may have gaps between its marks, so its centre is a mean and needn't be a level. Weight in a distant band can pull a mark far out, and the centre too.", "Densities of states are of both spins, and are converged to about 5%, except beside narrow peaks and in dips. Those at the Fermi level are averaged over about 0.1 eV, so beside a steep edge they take in its tail.", "The rest of the states lies in shells that aren't named, such as most elements' outer s, or in no orbital, as between the atoms. Most metals' empty p shells aren't projected on, so their neighbours' counts and shares take in part of that weight.", "The d shell of Y is wide enough to take in part of the neighbours' states, so its weight in the filled states and at the Fermi level can be too high.", "These states are calculated without spin–orbit coupling, which would split Hf 5d."], "structure": {"cell": {"a": 3.332, "c": 13.523}, "sites": [["Y", "1a", 0, 0, 0], ["Y", "2g", 0, 0, 0.2534], ["Hf", "1b", 0, 0, 0.5], ["Ru", "2h", 0.5, 0.5, 0.1281], ["Ru", "2h", 0.5, 0.5, 0.3875]], "relaxed_in": "r²SCAN", "starting_structure": "a calculated one from the Alexandria database"}, "values": {"filled_shells": {"Y 4d": {"electrons_per_atom": 2.1, "centre_eV": -1.85, "lower_mark_eV": -3.1, "upper_mark_eV": -0.5}, "Hf 5d": {"electrons_per_atom": 2.8, "centre_eV": -2.34, "lower_mark_eV": -3.7, "upper_mark_eV": -0.7}, "Ru 4d": {"electrons_per_atom": 7.5, "centre_eV": -1.63, "lower_mark_eV": -3.0, "upper_mark_eV": -0.6}}, "states_at_the_fermi_level_per_eV_per_atom": 0.52, "mean_states_per_eV_per_atom_in_ranges_from_the_fermi_level": {"−1.5 to 0 eV": 1.54, "−0.3 to 0 eV": 0.71, "0 to 0.3 eV": 0.45, "0 to 1.5 eV": 0.34}, "shares_at_the_fermi_level_percent": {"Ru 4d": 40, "Y 4d": 28, "Hf 5d": 9, "the rest": 23}, "states_at_the_fermi_level_per_eV_per_atom_of_its_element": {"Y 4d": 0.39, "Hf 5d": 0.35, "Ru 4d": 0.41}}, "ground_state": {"method": "r²SCAN", "program": "our DFT code", "energy_above_hull_meV_per_atom": 29, "magnetic_order": "none"}, "notes_on_the_results": {"notes": ["Within 1.5 eV of the Fermi level the density of states, per eV and atom and averaged over about 0.1 eV, is highest (2.19) at −0.85 eV. It stays above half of that from −2.93 to −0.33 eV, which reaches beyond those 1.5 eV. Within 1.5 eV of the Fermi level it is lowest (0.20) at +0.90 eV."]}, "run_times": {"this_property": ["Our DFT code, r²SCAN single point with density of states (8 atoms, 363 k-points, 2,000-point k-mesh for the density of states): 15 s on 16 vCPUs (AMD EPYC)."]}}